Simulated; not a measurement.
{"material": "amorphous SiO₂/largely crystalline HfO₂ with an oxide layer of 75% Al and 25% Gd", "family": "dipole layers between amorphous silica and largely crystalline hafnia", "design": {"dopant": "Al", "codopant": "Gd", "share": 25}, "added_cations_1e14_per_cm2": {"Al": 5.44, "Gd": 1.81}, "method": "Learned potentials made this structure. NEP89 quenched the two films, and PET-MAD relaxed them, and then, with every mass set to 25 u, melted the middle of the stack at 5000 K, held it at 3200 K for 4.5 ps, cooled it to 1400 K in 9 ps and then to 100 K, and relaxed it. r²SCAN in VASP at 420 eV (PAW, Γ point, dipole correction) then relaxed it for up to 12 steps, towards 0.12 eV/Å. Atoms tagged 0 stayed where the potentials put them, and those tagged 2 moved as one body. A threshold shift is the vacuum step of a blank, which is the same stack with a layer of HfO₂, less this stack's. The learned potential is poor for open 4f shells, so it melted Y in place of Gd, and only the DFT relaxation tells the two apart. There Gd is trivalent, with its 4f electrons held in the core, so their levels are left out of the gap. Our DFT code has no PAW file of Eu, Gd or Yb with 4f in the core, so VASP calculated these cells. The undoped ones are our DFT code's.", "check_against_measurements": "This method missed its check: for six elements, differences between mean shifts were 0.32 V off, where 0.25 was allowed and predicting no change gives 0.44. That supports a large change's direction, and not its size. The other quantities are unchecked. Measured with Al alone, in other stacks: +40 mV for each 10¹⁴/cm² (Suarez-Segovia et al., IEEE Electron Device Letters), and +0.12 V for 0.56 nm of its oxide (Zheng et al., IEEE Transactions on Electron Devices, 2022). Measured with Gd alone, in other stacks: about −0.35 V from a cap of unknown dose, though +0.11 V without the gate's silicon overlayer (Caraveo-Frescas et al., Applied Physics Letters, 2012).", "limits": "There is no silicon channel, gate metal or fixed charge, and the layer was put at the interface by hand. The potentials have no explicit long-range electrostatics. PET-MAD's energies favour large dipoles more than r²SCAN's do, so it probably exaggerates differences between layers. The slab's free faces can set its gap. The melt's height is fixed by an assumed volume for each oxide, which the added thickness mostly repeats.", "note": "This is one small glass. Its step scatters from glass to glass by 0.6 to 1.2 V, depending on the layer, so only the mean of many is a prediction. A state's shares are of its weight inside VASP's PAW spheres, and another division would give other shares.", "zero_of_the_shifts": "The blank only adds HfO₂ to HfO₂, which should shift nothing, yet its vacuum step lies 0.26 ± 0.05 V from that of the stack with no layer, for an unknown cause. So the zero of these shifts is unsure by about that much, and those from the blank were mostly more negative than the measured ones. This layer's mean shift is negative from the blank and positive from the stack with no layer, so the calculation doesn't show which way it moves a threshold.", "threshold_shift_of_all_cells_V": {"mean": -0.094, "standard_error": 0.076, "cells": 127, "mean_from_the_stack_with_no_layer": 0.171}, "r2SCAN": {"vacuum_step_hafnia_less_silica_eV": -0.962, "slab_gap_eV": 4.207, "highest_filled_state_shares": {"Si": 0.0, "O": 0.93, "Hf": 0.07, "Gd": 0.0, "Al": 0.0}, "lowest_empty_state_shares": {"Si": 0.01, "O": 0.16, "Hf": 0.81, "Gd": 0.01, "Al": 0.01}, "threshold_shift_V": -0.566, "largest_force_left_eV_per_angstrom": 0.098, "dopants": {"Al": {"effective_coordination_number": 4.0, "oxygen_bond_angstrom": 1.787, "share_of_its_oxygens_on_Si": 0.57, "share_of_its_oxygens_on_Hf": 0.43}, "Gd": {"effective_coordination_number": 5.56, "oxygen_bond_angstrom": 2.343, "share_of_its_oxygens_on_Si": 0.36, "share_of_its_oxygens_on_Hf": 0.79}}, "Si_O_Si_bridges": 41, "oxygens_on_one_Si": 14, "O_O_bonds": 0}, "structure_from_the_learned_potentials": {"cell_angstrom": [10.5, 10.5, 28.0], "elements": "Si O O O O O O O O O Si O Si O O Si Si Si O O O O Si O O O O O Si O O Si O O O Si Si O O O O O O O O Si O Si O O Si Si Si O Si Si Si Si O O Si O O Si O O O Si O O Si O O O Hf Hf Hf O O Hf Hf O O O O Hf O O O Hf O O Hf O O O Hf O O Hf Hf Hf O Hf O O O O Hf O Hf O O O Hf Hf O O O O Hf O Hf O Hf O O O O Hf O O O O O O O Hf O O O O Hf Hf Gd O O O Al O O O O Al O Al O Al O Al Al Gd O O", "tags": "10111111100010110000100100100100111111000100100010111111100011001100011121121111111122221112121212122121122122222111212221212212122211211121122211111111111111111111", "positions_angstrom": [[6.73, 4.259, 11.393], [1.604, 3.578, 8.431], [9.04, 1.696, 9.297], [0.061, 3.276, 10.621], [0.016, 5.482, 9.212], [8.141, 9.798, 9.777], [7.636, 8.151, 11.878], [6.244, 4.694, 9.872], [5.622, 9.19, 10.306], [5.848, 6.997, 8.794], [1.526, 3.075, 6.898], [8.261, 9.441, 5.167], [9.224, 2.41, 10.704], [1.726, 1.472, 6.833], [9.904, 6.586, 11.621], [2.84, 7.909, 15.738], [8.939, 3.014, 5.813], [4.393, 4.19, 6.84], [9.164, 0.213, 7.29], [5.529, 4.785, 5.782], [6.976, 0.075, 12.108], [5.599, 0.946, 5.996], [9.341, 0.075, 5.673], [0.59, 9.633, 12.511], [7.541, 5.536, 7.352], [2.897, 3.779, 6.235], [1.91, 1.353, 11.976], [0.413, 10.182, 5.411], [8.28, 0.438, 8.611], [2.36, 7.226, 12.24], [4.138, 5.215, 8.073], [7.196, 8.347, 5.799], [2.027, 4.889, 10.772], [7.382, 5.396, 12.298], [0.82, 0.018, 9.996], [0.653, 0.421, 11.546], [1.425, 9.191, 9.24], [5.441, 3.642, 12.057], [1.435, 9.415, 7.651], [3.192, 10.084, 5.762], [8.231, 4.339, 5.11], [9.697, 1.205, 11.833], [5.116, 2.912, 7.536], [6.744, 0.899, 8.326], [8.45, 6.929, 9.478], [7.1, 5.345, 5.792], [7.702, 2.66, 6.837], [7.386, 6.855, 8.295], [2.96, 8.972, 9.762], [7.171, 6.848, 5.112], [0.954, 4.292, 9.728], [5.064, 5.695, 9.354], [3.457, 0.836, 12.036], [7.908, 3.101, 11.241], [4.336, 9.865, 9.601], [9.962, 6.769, 10.037], [7.098, 9.373, 10.996], [1.708, 10.411, 6.394], [7.702, 8.119, 7.329], [9.097, 1.572, 5.022], [2.49, 5.044, 14.442], [3.362, 5.029, 13.005], [4.488, 10.1, 7.992], [6.295, 1.896, 7.134], [0.47, 7.973, 9.622], [3.482, 9.838, 12.776], [5.653, 8.899, 5.817], [4.717, 10.113, 6.382], [10.487, 3.394, 6.324], [4.033, 0.709, 10.519], [2.961, 5.886, 11.612], [4.214, 6.165, 10.649], [4.679, 5.941, 22.978], [1.046, 9.14, 19.262], [3.133, 2.171, 16.503], [6.118, 9.444, 21.452], [1.408, 0.595, 18.81], [6.957, 4.448, 17.097], [9.633, 3.708, 18.209], [10.024, 2.118, 16.664], [7.002, 7.697, 18.738], [7.627, 9.339, 14.49], [1.297, 0.594, 16.669], [0.854, 6.288, 19.324], [2.238, 5.943, 22.927], [0.868, 2.444, 21.446], [9.93, 9.443, 22.978], [5.003, 0.694, 21.16], [1.245, 2.544, 19.317], [8.424, 0.383, 13.554], [0.035, 5.941, 16.884], [10.252, 7.694, 21.164], [7.81, 4.294, 18.876], [5.004, 7.692, 21.165], [1.295, 3.254, 16.731], [10.254, 4.194, 21.162], [4.799, 9.864, 17.49], [2.238, 2.444, 22.92], [6.954, 2.416, 19.259], [8.784, 4.192, 22.555], [6.121, 2.443, 21.456], [2.752, 7.364, 18.93], [9.93, 5.943, 22.978], [10.074, 7.587, 18.198], [6.157, 9.601, 19.309], [5.004, 4.192, 21.164], [2.279, 0.691, 20.964], [0.942, 5.256, 14.296], [0.869, 5.944, 21.452], [2.238, 9.447, 22.925], [3.532, 4.191, 22.552], [7.489, 2.446, 22.934], [7.532, 4.189, 20.971], [3.142, 6.312, 15.353], [1.05, 4.431, 18.361], [7.293, 3.25, 15.515], [7.531, 0.699, 20.971], [4.384, 0.811, 15.806], [7.53, 7.693, 20.97], [4.679, 9.442, 22.976], [3.532, 0.692, 22.55], [2.964, 5.547, 18.241], [6.118, 5.942, 21.454], [8.651, 6.342, 18.824], [3.533, 7.692, 22.554], [7.488, 9.447, 22.925], [8.635, 8.975, 18.698], [2.282, 4.195, 20.966], [6.176, 5.815, 19.243], [8.783, 7.693, 22.554], [9.932, 2.442, 22.975], [10.252, 0.693, 21.16], [7.111, 7.509, 16.745], [9.832, 0.872, 18.269], [4.679, 2.441, 22.978], [3.349, 0.6, 18.204], [4.563, 7.903, 18.258], [7.731, 0.585, 18.595], [7.489, 5.944, 22.927], [6.574, 10.447, 17.047], [8.038, 1.945, 16.858], [2.281, 7.693, 20.97], [0.868, 9.443, 21.45], [8.784, 0.693, 22.555], [4.94, 5.271, 17.148], [3.078, 3.555, 14.831], [9.212, 3.812, 15.295], [9.832, 8.599, 16.278], [2.054, 8.755, 12.93], [4.236, 3.318, 17.47], [4.244, 8.725, 15.696], [9.948, 0.633, 14.957], [1.75, 8.717, 14.739], [4.56, 3.486, 13.524], [4.27, 1.688, 13.144], [8.255, 8.038, 15.519], [7.108, 1.576, 14.28], [9.989, 5.454, 15.257], [8.862, 6.699, 14.412], [8.433, 6.731, 12.557], [0.465, 9.824, 15.672], [5.392, 10.388, 14.209], [2.049, 8.056, 17.15], [5.595, 4.049, 14.856]]}, "structure_after_r2SCAN": {"cell_angstrom": [10.5, 10.5, 28.0], "elements": "Si O O O O O O O O O Si O Si O O Si Si Si O O O O Si O O O O O Si O O Si O O O Si Si O O O O O O O O Si O Si O O Si Si Si O Si Si Si Si O O Si O O Si O O O Si O O Si O O O Hf Hf Hf O O Hf Hf O O O O Hf O O O Hf O O Hf O O O Hf O O Hf Hf Hf O Hf O O O O Hf O Hf O O O Hf Hf O O O O Hf O Hf O Hf O O O O Hf O O O O O O O Hf O O O O Hf Hf Gd O O O Al O O O O Al O Al O Al O Al Al Gd O O", "tags": "10111111100010110000100100100100111111000100100010111111100011001100011121121111111122221112121212122121122122222111212221212212122211211121122211111111111111111111", "positions_angstrom": [[6.711, 4.221, 11.331], [1.604, 3.578, 8.431], [9.041, 1.704, 9.274], [0.025, 3.338, 10.596], [0.021, 5.518, 9.137], [8.149, 9.765, 9.731], [7.598, 8.096, 11.795], [6.257, 4.669, 9.808], [5.601, 9.166, 10.273], [5.848, 6.997, 8.794], [1.526, 3.075, 6.898], [8.261, 9.441, 5.167], [9.221, 2.426, 10.673], [1.726, 1.472, 6.833], [9.904, 6.561, 11.578], [2.786, 7.842, 15.59], [8.939, 3.014, 5.813], [4.393, 4.19, 6.84], [9.164, 0.213, 7.29], [5.529, 4.785, 5.782], [6.989, 0.055, 12.01], [5.599, 0.946, 5.996], [9.341, 0.075, 5.673], [0.592, 9.621, 12.401], [7.541, 5.536, 7.352], [2.897, 3.779, 6.235], [1.908, 1.37, 11.934], [0.413, 10.182, 5.411], [8.28, 0.438, 8.611], [2.378, 7.2, 12.204], [4.138, 5.215, 8.073], [7.196, 8.347, 5.799], [2.026, 4.923, 10.688], [7.363, 5.363, 12.228], [0.817, 0.068, 9.932], [0.656, 0.443, 11.491], [1.414, 9.211, 9.233], [5.41, 3.617, 11.975], [1.435, 9.415, 7.651], [3.192, 10.084, 5.762], [8.231, 4.339, 5.11], [9.708, 1.226, 11.782], [5.116, 2.912, 7.536], [6.744, 0.899, 8.326], [8.448, 6.921, 9.467], [7.1, 5.345, 5.792], [7.702, 2.66, 6.837], [7.386, 6.855, 8.295], [2.94, 8.977, 9.77], [7.171, 6.848, 5.112], [0.932, 4.322, 9.687], [5.077, 5.685, 9.335], [3.454, 0.836, 11.988], [7.886, 3.068, 11.212], [4.321, 9.864, 9.591], [9.967, 6.78, 10.001], [7.086, 9.337, 10.93], [1.708, 10.411, 6.394], [7.702, 8.119, 7.329], [9.097, 1.572, 5.022], [2.432, 4.965, 14.321], [3.336, 4.95, 12.909], [4.488, 10.1, 7.992], [6.295, 1.896, 7.134], [0.454, 8.002, 9.618], [3.466, 9.827, 12.684], [5.653, 8.899, 5.817], [4.717, 10.113, 6.382], [10.487, 3.394, 6.324], [4.03, 0.73, 10.468], [2.97, 5.872, 11.561], [4.245, 6.149, 10.635], [4.608, 5.828, 22.748], [0.95, 9.023, 19.067], [3.061, 2.085, 16.4], [6.047, 9.331, 21.222], [1.32, 0.468, 18.634], [6.942, 4.374, 16.917], [9.584, 3.622, 18.019], [9.973, 2.056, 16.523], [6.954, 7.58, 18.53], [7.658, 9.305, 14.35], [1.239, 0.534, 16.523], [0.79, 6.181, 19.127], [2.166, 5.83, 22.697], [0.796, 2.33, 21.216], [9.859, 9.33, 22.748], [4.932, 0.581, 20.93], [1.166, 2.42, 19.094], [8.415, 0.368, 13.437], [-0.016, 5.873, 16.704], [10.181, 7.58, 20.934], [7.766, 4.204, 18.682], [4.933, 7.579, 20.935], [1.236, 3.188, 16.554], [10.182, 4.081, 20.932], [4.72, 9.76, 17.35], [2.166, 2.33, 22.69], [6.903, 2.304, 19.034], [8.712, 4.078, 22.325], [6.05, 2.33, 21.227], [2.696, 7.236, 18.732], [9.859, 5.829, 22.748], [10.016, 7.491, 18.023], [6.085, 9.501, 19.071], [4.932, 4.079, 20.934], [2.208, 0.578, 20.735], [0.89, 5.158, 14.126], [0.797, 5.831, 21.222], [2.166, 9.334, 22.695], [3.46, 4.077, 22.323], [7.417, 2.332, 22.704], [7.46, 4.075, 20.741], [3.073, 6.253, 15.196], [1.005, 4.328, 18.189], [7.275, 3.207, 15.343], [7.46, 0.585, 20.741], [4.26, 0.721, 15.691], [7.459, 7.58, 20.74], [4.607, 9.329, 22.746], [3.46, 0.578, 22.32], [2.879, 5.433, 18.031], [6.046, 5.828, 21.224], [8.592, 6.234, 18.623], [3.461, 7.578, 22.324], [7.417, 9.333, 22.695], [8.558, 8.868, 18.486], [2.21, 4.081, 20.736], [6.128, 5.706, 19.046], [8.711, 7.579, 22.324], [9.86, 2.328, 22.745], [10.181, 0.579, 20.93], [7.077, 7.42, 16.552], [9.741, 0.77, 18.073], [4.608, 2.327, 22.749], [3.257, 0.451, 18.061], [4.498, 7.776, 18.065], [7.659, 0.496, 18.339], [7.417, 5.831, 22.697], [6.469, 10.362, 16.786], [7.988, 1.869, 16.658], [2.209, 7.579, 20.74], [0.797, 9.33, 21.22], [8.712, 0.579, 22.325], [4.88, 5.164, 16.914], [3.053, 3.509, 14.758], [9.174, 3.75, 15.106], [9.804, 8.546, 16.125], [2.051, 8.748, 12.826], [4.199, 3.19, 17.364], [4.196, 8.635, 15.561], [9.934, 0.582, 14.8], [1.712, 8.68, 14.609], [4.52, 3.456, 13.435], [4.27, 1.676, 13.089], [8.239, 7.99, 15.372], [7.087, 1.547, 14.143], [9.948, 5.384, 15.092], [8.838, 6.644, 14.288], [8.412, 6.697, 12.476], [0.43, 9.769, 15.521], [5.424, 10.324, 14.168], [1.99, 7.97, 16.997], [5.556, 4.024, 14.752]]}, "run_times": ["melt and quench of 2 cells with the learned potential PET-MAD, 64 runs (164 atoms): 2,095 to 5,584 s each on 4 vCPUs (AMD EPYC, Intel Xeon).", "r²SCAN relaxation in VASP, 128 runs (164 atoms): 663 to 18,390 s each on 16 vCPUs (AMD EPYC, Intel Xeon).", "HSE06 single point in VASP, 4 runs (164 atoms): 1,049 to 1,639 s each on 16 vCPUs (AMD EPYC, Intel Xeon)."]}